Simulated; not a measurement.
{"material": "AlN with Zn on 16.7% of the cation sites and Ti on 16.7% of the cation sites, stress-free", "wanted": "its permittivity, stiffness and piezoelectric constants", "series": ["AlN with 8 X on cation sites and 8 Ti on cation sites, in a cell of 48 formula units, stress-free: the element X changes", "AlN with n Zn on cation sites and n Ti on cation sites, in a cell of 48 formula units, stress-free: the number n changes", "AlN with 8 Zn on cation sites and 8 X on cation sites, in a cell of 48 formula units, stress-free: the element X changes"], "method": "Plane-wave PAW DFT in our DFT code, at 0 K, in a neutral periodic cell of 48 formula units, Al32Zn8Ti8N48, with a smooth cutoff centred at 570 eV (510 in HSE06). Structures were searched with the learned potential PET-MAD, and relaxed on the forces of r²SCAN+rVV10. The cations are in one fixed quasi-random arrangement. The cell's a and c are relaxed, and it keeps its hexagonal shape. Values in r²SCAN, PBEsol, LDA and HSE06 are each relaxed again in that functional, on its own lattice. Gaps are between the last filled and the first empty level on four k-points that include Γ, after a search for lower electronic states. Optical permittivities and Born charges are by perturbation theory, on k-points that our DFT code refines. The ions' harmonic response, the stiffness and the Berry phases are by finite differences on the k-point (¼, ¼, ¼), and in HSE06 on those four points.", "definitions": "Permittivities are relative and at fixed strain, stiffnesses are at fixed field, and piezoelectric constants are the proper ones. All are those of one domain, with no part from moving walls, hopping defects or a change of phase. Axis 3 is c, from a cation to the anion that it bonds along c, and the tensors are averaged about it. d33f = e33/C33 and e31f = e31 − e33·C13/C33 are a clamped film's, kt² = e33²/(e33² + ε₀·ε33·C33), and the sound speed is the longitudinal one at open circuit. The effective polar frequency is that at which one vibration with all the Born charges' strength would give the ions' part of the permittivity. The shifts are means along axis 3, for a field or a strain along it, and linearity is tested only there. Coordinations are Hoppe's effective ones.", "known_errors": ["Mean errors of r²SCAN+rVV10 against measurements at room temperature, with marks that were set beforehand: undoped wurtzites' stiffness, 5% on 15 values (mark 10%); undoped wurtzites' piezoelectric constants, 17% on 6 values (mark 20%); undoped wurtzites' static permittivity, 8% on 5 values (mark 15%); AlScN's stiffness, 5% on 14 values (mark 10%) and 8% on 6 changes with doping (mark 50%); AlScN's piezoelectric constants e, 10% on 11 values (mark 20%) and 22% on 2 changes with doping (mark 50%); AlScN's piezoelectric constants d, 13% on 7 values (mark 30%); d33 in wurtzite alloys other than AlScN, 57% on 4 values (mark 30%), which misses; their gain in d33, 37% on 6 changes with doping (mark 50%); AlN alloys' coupling, 36% on 7 values (mark 30%) and 65% on 2 changes with doping (mark 50%), which misses; AlN alloys' sound speed, 6% on 5 values (mark 7%) and 20% on 3 changes with doping (mark 50%); AlN alloys' static permittivity, 19% on 8 values (mark 20%); wurtzites' optical permittivity, 12% on 11 values (mark 10%) and 37% on 5 changes with doping (mark 50%), which misses.", "For AlN and its alloys alone, the sizes were off by these amounts: static permittivity −35 to +15% (9 values); constants e −13 to +24% (14 values); constants d −22 to +28% (9 values); coupling −4 to +94% (7 values); stiffness −16 to +14% (19 values); optical permittivity −6 to −3% (3 values).", "Most alloys' measured values are films' or resonators', and laboratories differ by up to about half, so that error may not all be the method's. Strained films, GaN's piezoelectric constants and hosts other than AlN, GaN and ZnO weren't checked against measurements.", "Against denser k-meshes, in three alloys, the semilocal permittivities, stiffnesses and e33 moved by 0.2% at most, and the shears' e by under 2%.", "In 8 polar cells VASP, along our DFT code's patterns of shifts, differed on average by 12.6% in the ions' part of ε33, 1.2% in e33 and 0.3% in C33.", "In 12 nitride alloys, the standard deviation between two or three quasi-random arrangements was 0 to 8% in e33, 1 to 12% in d33f and 0 to 5% in ε33."], "phases": {"wurtzite": {"static_permittivity_33": {"r²SCAN+rVV10": 12.3, "r²SCAN": 12.35, "PBEsol": 13.28, "LDA": 12.98, "HSE06": 12.12}, "static_permittivity_11": {"r²SCAN+rVV10": 9.9, "r²SCAN": 9.94, "PBEsol": 10.58, "LDA": 10.34, "HSE06": 9.73}, "optical_permittivity_33": {"r²SCAN+rVV10": 5.59, "r²SCAN": 5.56, "PBEsol": 6.18, "LDA": 6.12, "HSE06": 5.21}, "optical_permittivity_11": {"r²SCAN+rVV10": 5.29, "r²SCAN": 5.26, "PBEsol": 5.79, "LDA": 5.74, "HSE06": 4.97}, "e33_C_per_m2": {"r²SCAN+rVV10": 1.61, "r²SCAN": 1.53, "PBEsol": 1.7, "LDA": 1.81, "HSE06": 1.57}, "e31_C_per_m2": {"r²SCAN+rVV10": -0.54, "r²SCAN": -0.51, "PBEsol": -0.58, "LDA": -0.62, "HSE06": -0.52}, "e15_C_per_m2": {"r²SCAN+rVV10": -0.24, "r²SCAN": -0.22, "PBEsol": -0.26, "LDA": -0.28, "HSE06": -0.22}, "d33_pm_per_V": {"r²SCAN+rVV10": 8.0, "r²SCAN": 7.5, "PBEsol": 9.6, "LDA": 9.9, "HSE06": 7.8}, "d31_pm_per_V": {"r²SCAN+rVV10": -3.1, "r²SCAN": -2.9, "PBEsol": -3.8, "LDA": -3.9, "HSE06": -3.0}, "d15_pm_per_V": {"r²SCAN+rVV10": -2.4, "r²SCAN": -2.2, "PBEsol": -2.9, "LDA": -3.0, "HSE06": -2.2}, "d33f_pm_per_V": {"r²SCAN+rVV10": 5.42, "r²SCAN": 5.15, "PBEsol": 6.2, "LDA": 6.35, "HSE06": 5.3}, "e31f_C_per_m2": {"r²SCAN+rVV10": -1.21, "r²SCAN": -1.13, "PBEsol": -1.33, "LDA": -1.44, "HSE06": -1.16}, "thickness_coupling_kt2_percent": {"r²SCAN+rVV10": 7.4, "r²SCAN": 6.7, "PBEsol": 8.2, "LDA": 9.1, "HSE06": 7.2}, "C33_GPa": {"r²SCAN+rVV10": 297, "r²SCAN": 298, "PBEsol": 274, "LDA": 286, "HSE06": 296}, "C11_GPa": {"r²SCAN+rVV10": 341, "r²SCAN": 339, "PBEsol": 319, "LDA": 336, "HSE06": 341}, "C12_GPa": {"r²SCAN+rVV10": 144, "r²SCAN": 140, "PBEsol": 140, "LDA": 149, "HSE06": 142}, "C13_GPa": {"r²SCAN+rVV10": 122, "r²SCAN": 119, "PBEsol": 121, "LDA": 130, "HSE06": 121}, "C44_GPa": {"r²SCAN+rVV10": 97, "r²SCAN": 97, "PBEsol": 88, "LDA": 92, "HSE06": 99}, "sound_speed_along_c_km_per_s": {"r²SCAN+rVV10": 9.11, "r²SCAN": 9.1, "PBEsol": 8.8, "LDA": 8.9, "HSE06": 9.08}, "gap_eV": {"r²SCAN+rVV10": 1.57, "r²SCAN": 1.58, "PBEsol": 1.35, "LDA": 1.32, "HSE06": 2.61}, "lattice_constants_A": {"r²SCAN+rVV10": [3.164, 5.029], "r²SCAN": [3.168, 5.039], "PBEsol": [3.168, 5.03], "LDA": [3.142, 4.985], "HSE06": [3.167, 5.028]}, "what_explains_them_in_r²SCAN+rVV10": {"c_over_a": 1.59, "mean_u": 0.3833, "least_and_most_buckling_of_a_column_A": [0.46, 0.67], "volume_per_cation_site_A3": 21.79, "density_g_per_cm3": 3.876, "by_element": {"Al": {"coordination": 3.9, "bond_A": 1.89, "bader_charge_e": 2.5, "born_charge_11_33_e": [2.67, 2.81], "shift_against_N_pm_per_MV_per_cm": 0.25, "shift_against_N_pm_per_percent_of_strain": 0.95}, "Zn": {"coordination": 3.9, "bond_A": 2.023, "bader_charge_e": 1.11, "born_charge_11_33_e": [1.84, 2.0], "shift_against_N_pm_per_MV_per_cm": 0.32, "shift_against_N_pm_per_percent_of_strain": 1.04}, "Ti": {"coordination": 3.9, "bond_A": 1.92, "bader_charge_e": 2.04, "born_charge_11_33_e": [3.51, 3.84], "shift_against_N_pm_per_MV_per_cm": 0.33, "shift_against_N_pm_per_percent_of_strain": 1.72}, "N": {"coordination": 3.9, "bond_A": 1.911, "bader_charge_e": -2.19, "born_charge_11_33_e": [-2.67, -2.85]}}, "largest_shear_stress_that_the_held_shape_leaves_GPa": 0.5, "effective_polar_frequency_11_33_per_cm": [612, 538], "ions'_part_of_the_permittivity_33": {"linear": 6.7, "between fields of ±1 MV/cm": 6.69}, "with_the_ions_clamped": {"e33_C_per_m2": -0.71, "C33_GPa": 422}, "ions'_part_of_e33_C_per_m2": {"linear": 2.32, "between strains of ±0.5%": 2.32}}}}, "changes": {"from": "AlN, stress-free", "the wurtzite phase's static permittivity along c": {"r²SCAN+rVV10": 3.15, "r²SCAN": 3.18, "PBEsol": 3.49, "LDA": 3.45, "HSE06": 2.97, "methods_agree_on_the_sign": "yes"}, "the wurtzite phase's e33, in C/m²": {"r²SCAN+rVV10": 0.1, "r²SCAN": 0.07, "PBEsol": 0.11, "LDA": 0.17, "HSE06": 0.04, "methods_agree_on_the_sign": "yes"}, "the wurtzite phase's d33 with its plane clamped, in pm/V": {"r²SCAN+rVV10": 1.5, "r²SCAN": 1.34, "PBEsol": 1.72, "LDA": 1.92, "HSE06": 1.28, "methods_agree_on_the_sign": "yes"}, "the wurtzite phase's thickness coupling kt², in %": {"r²SCAN+rVV10": 0.6, "r²SCAN": 0.3, "PBEsol": 0.6, "LDA": 1.2, "HSE06": 0.1, "methods_agree_on_the_sign": "too close to tell"}, "the wurtzite phase's C33, in GPa": {"r²SCAN+rVV10": -87, "r²SCAN": -86, "PBEsol": -80, "LDA": -85, "HSE06": -85, "methods_agree_on_the_sign": "yes"}}, "r²SCAN+rVV10_structure_of_the_wurtzite_phase": {"cell_A": [[9.491, 0.0, 0.0], [0.0, 10.959, 0.0], [0.0, 0.0, 10.058]], "fractional_positions": {"Al": "0.9958 0.0026 0.9997; 0.1654 0.2458 0.0021; 0.0032 0.1636 0.2514; 0.9960 0.0030 0.5035; 0.1664 0.2466 0.5048; 0.9998 0.1673 0.7501; 0.1647 0.4124 0.7465; 0.9966 0.6700 0.2557; 0.1648 0.9244 0.2511; 0.9986 0.4986 0.5084; 0.9930 0.6676 0.7449; 0.1648 0.9233 0.7488; 0.3304 0.1647 0.2518; 0.5008 0.4099 0.2508; 0.5009 0.2457 0.5032; 0.3337 0.4981 0.0008; 0.5040 0.7516 0.9923; 0.5016 0.9249 0.2549; 0.5068 0.7560 0.5033; 0.5008 0.9163 0.7499; 0.8339 0.2447 0.9961; 0.6657 0.1624 0.2531; 0.6671 0.0000 0.5008; 0.8334 0.2451 0.5030; 0.6665 0.1643 0.7462; 0.8307 0.4140 0.7469; 0.6636 0.4992 0.9945; 0.8325 0.9232 0.2547; 0.6682 0.4989 0.5047; 0.8319 0.7548 0.5027; 0.6679 0.6671 0.7507; 0.8329 0.9197 0.7509", "Zn": "0.1677 0.4093 0.2543; 0.3406 0.9974 0.0014; 0.3393 0.0045 0.5040; 0.3344 0.1624 0.7473; 0.5037 0.4127 0.7477; 0.3370 0.6716 0.7488; 0.6670 0.9965 0.0003; 0.8252 0.7578 0.9980", "Ti": "0.0000 0.4989 0.9933; 0.1631 0.7549 0.9951; 0.1655 0.7548 0.5014; 0.4993 0.2476 0.9950; 0.3351 0.6680 0.2384; 0.3334 0.4965 0.5013; 0.8361 0.4127 0.2486; 0.6701 0.6685 0.2470", "N": "0.9981 0.0006 0.1908; 0.1640 0.2407 0.1883; 0.9989 0.1669 0.4399; 0.1615 0.4177 0.4532; 0.9989 0.0037 0.6899; 0.1548 0.2533 0.6896; 0.0000 0.1685 0.9409; 0.1692 0.4150 0.9410; 0.9928 0.5088 0.1871; 0.1591 0.7531 0.1942; 0.9963 0.6632 0.4443; 0.1507 0.9128 0.4378; 0.9973 0.5001 0.6968; 0.1524 0.7560 0.6887; 0.0039 0.6611 0.9343; 0.1557 0.9153 0.9388; 0.3327 0.9982 0.2059; 0.5019 0.2474 0.1938; 0.3323 0.1803 0.4373; 0.5073 0.4154 0.4391; 0.3325 0.9865 0.6979; 0.5104 0.2443 0.6849; 0.3314 0.1743 0.9510; 0.4977 0.4196 0.9538; 0.3436 0.5017 0.1928; 0.5037 0.7549 0.1891; 0.3398 0.6703 0.4344; 0.5127 0.9116 0.4382; 0.3229 0.4976 0.6842; 0.5118 0.7513 0.6863; 0.3323 0.6659 0.9615; 0.5023 0.9060 0.9339; 0.6682 0.0011 0.2029; 0.8341 0.2470 0.1894; 0.6693 0.1672 0.4404; 0.8354 0.4152 0.4406; 0.6687 0.9999 0.6886; 0.8341 0.2502 0.6908; 0.6702 0.1748 0.9349; 0.8303 0.4139 0.9419; 0.6673 0.4956 0.1903; 0.8348 0.7540 0.2059; 0.6694 0.6643 0.4383; 0.8349 0.9178 0.4439; 0.6792 0.5059 0.6879; 0.8321 0.7519 0.6902; 0.6591 0.6588 0.9405; 0.8439 0.9224 0.9338"}}, "run_times": ["one phase's search with PET-MAD, and its r²SCAN+rVV10 relaxations in our DFT code, 2 runs (96 atoms): 131 to 194 s each on 8 vCPUs (AMD EPYC).", "r²SCAN+rVV10 relaxations and responses to fields and strains, for 1 phase, in our DFT code (96 atoms): 79 s on one H200.", "the phases relaxed again in r²SCAN, in our DFT code, with steps from PET-MAD (96 atoms): 64 s on 8 vCPUs (AMD EPYC).", "r²SCAN relaxations and responses to fields and strains, for 1 phase, in our DFT code (96 atoms): 45 s on one H200.", "the phases relaxed again in PBEsol, in our DFT code, with steps from PET-MAD (96 atoms): 43 s on 8 vCPUs (AMD EPYC).", "PBEsol relaxations and responses to fields and strains, for 1 phase, in our DFT code (96 atoms): 56 s on one H100.", "the phases relaxed again in LDA, in our DFT code, with steps from PET-MAD (96 atoms): 50 s on 8 vCPUs (AMD EPYC).", "LDA relaxations and responses to fields and strains, for 1 phase, in our DFT code (96 atoms): 40 s on one H200.", "HSE06 relaxations and responses to fields and strains, for 1 phase, in our DFT code (96 atoms): 150 s on one H200."]}